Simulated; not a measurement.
{"material": "HfO2 with N on 6.25% of the anion sites and compensating vacancies on 3.12% of the O sites, stress-free", "series": ["HfO2 with 2n N on anion sites and n anion vacancies, in a cell of 32 formula units, stress-free: the number n changes", "Fluorite oxides with 4 N on anion sites and 2 anion vacancies, in a cell of 32 formula units, stress-free: the host changes"], "method": "Plane-wave PAW DFT in our DFT code, with static nuclei, in a neutral periodic cell of 32 formula units, Hf32O58N4. Structures were searched with the learned potential PET-MAD, which also proposed the steps, and relaxed on r²SCAN+rVV10's forces at the k-point (¼, ¼, ¼). Values in r²SCAN, PBEsol and LDA are each relaxed again in that functional, on its own lattice, and HSE06's are single points on the r²SCAN+rVV10 structures. Energies, gaps and charges are taken on four k-points that include Γ, after a search for lower electronic states, which also tries spin in the main method, and in the others if the gap is narrow. A gap is between the last filled and the first empty level there, a defect's included. The smooth cutoff is centred at 570 eV, or 510 eV in HSE06. The cell's edges are free and its angles held. The polar phase's long axis is a, its polar and spacer layers alternate along b, and its polar axis is c. Space groups are those of the pure oxides. The starting state was tested for a plateau by relaxing its atoms further, towards 0.001 eV/Å, and then its cell if they moved, and any fall of over 0.5 meV per formula unit was kept. The reversed states and any minimum on a route weren't tested so. Coordinations are Hoppe's effective ones, with their weighted bond lengths. The dopants' and vacancies' sites aren't searched again in the reversed state, so it can differ in energy. Uniform reversal is a climbing elastic band on which the rows of anions along c are held in step, as is the ions' net shift along a and b. The atoms are otherwise free. A barrier is its top over the starting state. That top wasn't tested for a second unstable direction, so a lower way may lie beside it. The polarisation is half the charge that a reversal moves along c, by Berry phases. Those phases, and the images' and the reversed state's energies, are at (¼, ¼, ¼). The steepest slope is the field along c at which the band's own path would run downhill throughout. Nothing is relaxed in a field, so it only estimates the intrinsic coercive field. Real films switch by nuclei and moving walls, at lower fields. The free path holds no atoms, and its barrier depends on the cell's size. It was searched with PET-MAD, on which its way between the saddles rests. The other methods have only the saddle that is highest in the main one.", "known_errors": ["The checks against measurements give mean differences, for r²SCAN+rVV10 unless another method is named. Our marks were set beforehand. A value's is in brackets, and changes between compositions or stresses have to be within 50% of their size, with 80% going the right way.", "The polarisation by the tetragonal route, against spontaneous ones inferred from Y-doped HfO2 films: 12% off on 3 values (mark 20%). This met our marks.", "That polarisation, against √3 times the remanent one of (111) HfO2 films with Ce, Y or Zr: 2.1 times as large on 5 values (mark 20%); the changes are 46% off; 2 of 2 go the right way. This missed our marks. A remanent value counts only the part of a film that is polar and switches.", "The steepest slope of a uniform reversal's energy against its polarisation, on the route where it's least, against the coercive fields along c of (111) HfO2 films with Ce, Y or Zr: 7.7 times as large on 5 values (mark 50%). This missed our marks. Films switch by nuclei and moving walls.", "Barriers have no measured values. Other dopants weren't checked, nor the effects of vacancies or strain.", "VASP's r²SCAN+rVV10 differs by 4% on 22 barriers (of 74 meV per formula unit on average).", "In undoped crystals, on 24 barriers (of 106 meV per formula unit on average), the differences from the RPA are 5% for r²SCAN+rVV10, 7% for r²SCAN, 5% for PBEsol, 9% for LDA and 12% for HSE06.", "The free path is searched twice, the second time harder, and the lower sound one is kept. ", "Our DFT code warns that the Berry phases' mesh is coarse, but 2×2×4 k-points changed 15 polarisations by 0.3% at most.", "Another quasi-random arrangement of the dopants changed 48 uniform barriers by 11% on average, and 37 meV per formula unit at most."], "doubts": ["Some of these results are doubtful; see the notes after them."], "starting_state": {"r²SCAN+rVV10": {"a_b_c_A": [5.193, 5.042, 5.061], "volume_per_cation_site_A3": 33.13, "by_element": {"Hf": {"coordination": 6.6, "bond_A": 2.132, "bader_charge_e": 2.71}, "O": {"coordination": 3.4, "bond_A": 2.13, "bader_charge_e": -1.37}, "N": {"coordination": 3.7, "bond_A": 2.159, "bader_charge_e": -1.8}}, "mean_anion_shifts_from_fluorite_A": {"tetragonal_along_a": 0.303, "polar_along_c": 0.233, "antipolar_along_c": 0.222}}, "gap_eV": {"r²SCAN+rVV10": 3.88, "HSE06": 4.83}}, "uniform_reversal": {"by the tetragonal structure": {"motion": "The threefold oxygens go back through their fluorite sites, and the same layers end polar.", "barrier_meV_per_formula_unit": {"r²SCAN+rVV10": 34.0, "r²SCAN": 34.3, "PBEsol": 32.1, "HSE06": 31.2}, "polarisation_uC_per_cm2": {"r²SCAN+rVV10": 41.4, "r²SCAN": 40.7, "PBEsol": 42.4}, "steepest_slope_as_a_field_there_and_back_MV_per_cm": {"r²SCAN+rVV10": [11.1, 7.8], "r²SCAN": [10.7, 7.7], "PBEsol": [10.8, 7.4]}, "reversed_state's_energy_meV_per_formula_unit": {"r²SCAN+rVV10": 9.3, "r²SCAN": 8.4, "PBEsol": 8.1}, "r²SCAN+rVV10": {"tetragonal_minimum": "a distorted one, in which only 62% of the Hf and Zr that could have eight bonds keep them", "anions'_mean_travel_against_the_cations_A": 0.437, "effective_charge_of_an_anion_over_that_travel_e": -2.02, "images": {"charge_switched_uC_per_cm2": [0.0, 5.6, 11.7, 17.9, 23.7, 34.5, 43.0, 51.0, 59.3, 66.3, 71.8, 77.5, 82.8], "energy_meV_per_formula_unit": [0.0, 6.4, 20.1, 30.7, 33.9, 26.6, 20.5, 27.0, 31.9, 29.3, 23.0, 13.9, 9.3], "largest_force_left_eV_per_A": 0.04}}, "top": {"r²SCAN+rVV10": {"a_b_c_A": [5.17, 5.057, 5.065], "volume_per_cation_site_A3": 33.1, "by_element": {"Hf": {"coordination": 6.4, "bond_A": 2.131, "bader_charge_e": 2.71}, "O": {"coordination": 3.3, "bond_A": 2.129, "bader_charge_e": -1.37}, "N": {"coordination": 3.8, "bond_A": 2.167, "bader_charge_e": -1.81}}, "mean_anion_shifts_from_fluorite_A": {"tetragonal_along_a": 0.262, "polar_along_c": 0.103, "antipolar_along_c": 0.091}}, "gap_eV": {"r²SCAN+rVV10": 4.0, "HSE06": 4.97}}}, "with the layers changing roles": {"motion": "The spacer layers turn polar as the polar ones turn into spacers. Halfway is the Pbcn structure, or the tetragonal one where the antipolar shift vanishes.", "barrier_meV_per_formula_unit": {"r²SCAN+rVV10": 58.0, "r²SCAN": 55.1, "PBEsol": 55.7, "LDA": 58.8, "HSE06": 55.1}, "polarisation_uC_per_cm2": {"r²SCAN+rVV10": 46.9, "r²SCAN": 45.4, "PBEsol": 47.6, "LDA": 49.6}, "steepest_slope_as_a_field_there_and_back_MV_per_cm": {"r²SCAN+rVV10": [9.1, 7.5], "r²SCAN": [9.4, 7.1], "PBEsol": [8.9, 7.1], "LDA": [8.2, 7.1]}, "reversed_state's_energy_meV_per_formula_unit": {"r²SCAN+rVV10": 36.2, "r²SCAN": 34.0, "PBEsol": 35.9, "LDA": 40.6}, "antipolar_shift_near_halfway_A": {"r²SCAN+rVV10": 0.05, "r²SCAN": 0.05, "PBEsol": 0.04, "LDA": 0.01}, "r²SCAN+rVV10": {"anions'_mean_travel_against_the_cations_A": 0.499, "effective_charge_of_an_anion_over_that_travel_e": -2.01, "images": {"charge_switched_uC_per_cm2": [0.0, 5.8, 10.9, 15.5, 20.9, 28.0, 37.9, 49.6, 58.9, 69.9, 77.7, 85.5, 93.8], "energy_meV_per_formula_unit": [0.0, 5.2, 14.6, 22.9, 30.7, 36.7, 40.5, 45.6, 53.0, 57.8, 55.3, 45.7, 36.2], "largest_force_left_eV_per_A": 0.06}}, "top": {"r²SCAN+rVV10": {"a_b_c_A": [5.195, 5.062, 5.06], "volume_per_cation_site_A3": 33.27, "by_element": {"Hf": {"coordination": 6.3, "bond_A": 2.125, "bader_charge_e": 2.71}, "O": {"coordination": 3.3, "bond_A": 2.125, "bader_charge_e": -1.37}, "N": {"coordination": 3.6, "bond_A": 2.146, "bader_charge_e": -1.8}}, "mean_anion_shifts_from_fluorite_A": {"tetragonal_along_a": 0.283, "polar_along_c": -0.129, "antipolar_along_c": 0.123}}, "gap_eV": {"r²SCAN+rVV10": 3.71, "HSE06": 4.59}}}, "across the cation planes": {"motion": "The threefold oxygens go on through a plane of cations, by the Pbcm structure. That moves charge the opposite way to the other two routes.", "barrier_meV_per_formula_unit": {"r²SCAN+rVV10": 199.4, "r²SCAN": 204.3, "PBEsol": 191.0, "LDA": 195.6, "HSE06": 219.3}, "polarisation_uC_per_cm2": {"r²SCAN+rVV10": 77.0, "r²SCAN": 76.9, "PBEsol": 76.2, "LDA": 77.3}, "steepest_slope_as_a_field_there_and_back_MV_per_cm": {"r²SCAN+rVV10": [23.1, 19.8], "r²SCAN": [23.3, 20.8], "PBEsol": [22.8, 20.1], "LDA": [24.0, 20.9]}, "reversed_state's_energy_meV_per_formula_unit": {"r²SCAN+rVV10": 19.0, "r²SCAN": 18.5, "PBEsol": 16.5, "LDA": 17.1}, "r²SCAN+rVV10": {"anions'_mean_travel_against_the_cations_A": 0.784, "effective_charge_of_an_anion_over_that_travel_e": -2.1, "images": {"charge_switched_uC_per_cm2": [0.0, 9.6, 22.6, 38.8, 57.8, 76.9, 99.5, 118.4, 134.0, 145.5, 153.9], "energy_meV_per_formula_unit": [0.0, 14.4, 64.9, 136.8, 185.9, 199.0, 181.5, 123.7, 60.5, 26.3, 19.0], "largest_force_left_eV_per_A": 0.04}}, "top": {"r²SCAN+rVV10": {"a_b_c_A": [5.248, 4.993, 5.012], "volume_per_cation_site_A3": 32.83, "by_element": {"Hf": {"coordination": 6.1, "bond_A": 2.116, "bader_charge_e": 2.69}, "O": {"coordination": 3.1, "bond_A": 2.107, "bader_charge_e": -1.36}, "N": {"coordination": 3.3, "bond_A": 2.097, "bader_charge_e": -1.75}}, "mean_anion_shifts_from_fluorite_A": {"tetragonal_along_a": 0.319, "polar_along_c": 0.618, "antipolar_along_c": 0.619}}, "gap_eV": {"r²SCAN+rVV10": 3.44, "HSE06": 4.24}}}}, "easiest_uniform_route": {"r²SCAN+rVV10": "by the tetragonal structure", "r²SCAN": "by the tetragonal structure", "PBEsol": "by the tetragonal structure", "HSE06": "by the tetragonal structure"}, "lowest_free_path_found": {"search": "PET-MAD relaxed 14 paths, towards 3 reversed states. The one that was kept, by its r²SCAN+rVV10 top, began as the route by the tetragonal structure, taken as a moving front. It has 2 high summits in PET-MAD, of which r²SCAN+rVV10 refined 1.", "barrier_meV_per_formula_unit": {"r²SCAN+rVV10": 31.3, "r²SCAN": 32.4, "PBEsol": 29.1, "LDA": 26.3, "HSE06": 29.3}, "r²SCAN+rVV10": {"barrier_eV_per_cell": 1.0, "barrier_over_the_lowest_uniform_one": 0.92, "rows_of_oxygen_at_the_top": {"under a fifth of the way": 0, "on their way": 8, "over four fifths of the way": 0}}, "top": {"r²SCAN+rVV10": {"a_b_c_A": [5.16, 5.061, 5.06], "volume_per_cation_site_A3": 33.04, "by_element": {"Hf": {"coordination": 6.5, "bond_A": 2.134, "bader_charge_e": 2.71}, "O": {"coordination": 3.3, "bond_A": 2.132, "bader_charge_e": -1.37}, "N": {"coordination": 3.8, "bond_A": 2.162, "bader_charge_e": -1.81}}, "mean_anion_shifts_from_fluorite_A": {"tetragonal_along_a": 0.253, "polar_along_c": 0.094, "antipolar_along_c": 0.073}}, "gap_eV": {"r²SCAN+rVV10": 4.0, "HSE06": 4.96}}}, "changes": {"from": "HfO2, stress-free", "the barrier to uniform reversal by the tetragonal structure, in meV per formula unit": {"r²SCAN+rVV10": -51.6, "r²SCAN": -50.3, "PBEsol": -47.7, "HSE06": -49.0, "methods_agree_on_the_sign": "yes among these, but there is no value in LDA"}, "the barrier to uniform reversal with the layers changing roles, in meV per formula unit": "Not compared, as the two cases' bands pass by different structures halfway.", "the barrier to uniform reversal across the cation planes, in meV per formula unit": {"r²SCAN+rVV10": 31.7, "r²SCAN": 22.3, "PBEsol": 20.5, "LDA": 29.4, "HSE06": 19.2, "methods_agree_on_the_sign": "yes"}, "the barrier on the lowest free path found, in meV per formula unit": {"methods_agree_on_the_sign": "yes", "note": "The two paths lead to different reversed states, by different routes, which the methods can rank differently."}, "the polarisation that reverses by the tetragonal structure, in μC/cm²": {"r²SCAN+rVV10": -12.5, "r²SCAN": -11.5, "PBEsol": -12.0, "methods_agree_on_the_sign": "yes among these, but there is no value in LDA"}, "the polarisation that reverses across the cation planes, in μC/cm²": {"r²SCAN+rVV10": 8.8, "r²SCAN": 7.6, "PBEsol": 8.5, "LDA": 9.9, "methods_agree_on_the_sign": "yes"}}, "r²SCAN+rVV10_structure_at_the_top_by_the_tetragonal_structure": {"cell_A": [[10.34, 0.0, 0.0], [0.0, 10.115, 0.0], [0.0, 0.0, 10.129]], "fractional_positions": {"Hf": "0.9978 0.0078 0.0122; 0.0105 0.0074 0.5071; 0.9900 0.2425 0.2580; 0.9958 0.2320 0.7671; 0.0144 0.5083 0.0248; 0.9885 0.5122 0.5098; 0.9958 0.7573 0.2637; 0.0059 0.7435 0.7611; 0.2457 0.9962 0.2521; 0.2484 0.9968 0.7561; 0.2490 0.2450 0.9990; 0.2607 0.2421 0.5040; 0.2411 0.4945 0.2698; 0.2418 0.5020 0.7736; 0.2597 0.7401 0.0038; 0.2411 0.7321 0.5166; 0.5083 0.9966 0.0068; 0.5048 0.9994 0.5001; 0.4849 0.2423 0.2514; 0.4860 0.2483 0.7538; 0.5212 0.5105 0.0002; 0.5095 0.5091 0.4979; 0.4884 0.7438 0.2521; 0.4913 0.7455 0.7436; 0.7380 0.0048 0.2618; 0.7436 0.0192 0.7620; 0.7404 0.2447 0.0143; 0.7651 0.2555 0.5160; 0.7489 0.5031 0.2589; 0.7456 0.5086 0.7455; 0.7674 0.7451 0.0055; 0.7609 0.7629 0.5223", "O": "0.1369 0.1353 0.1335; 0.1076 0.1354 0.3846; 0.1405 0.1401 0.6379; 0.1132 0.1054 0.8844; 0.0888 0.3927 0.1723; 0.1524 0.3926 0.4335; 0.1504 0.6293 0.1402; 0.0995 0.6324 0.3850; 0.1150 0.6300 0.8995; 0.0921 0.8889 0.1490; 0.1586 0.8831 0.3966; 0.0953 0.8815 0.6433; 0.1685 0.8679 0.8849; 0.3898 0.1119 0.1264; 0.3541 0.1180 0.3759; 0.3952 0.1166 0.6264; 0.3531 0.1229 0.8746; 0.3267 0.3481 0.1636; 0.4061 0.3632 0.4055; 0.3185 0.3508 0.6664; 0.4067 0.3660 0.9115; 0.3986 0.6070 0.1320; 0.3523 0.6208 0.3852; 0.3910 0.6116 0.6310; 0.3670 0.6194 0.8814; 0.3419 0.8610 0.1391; 0.4090 0.8708 0.3845; 0.3444 0.8601 0.6381; 0.4166 0.8672 0.8880; 0.6359 0.1296 0.1371; 0.6013 0.1339 0.3830; 0.6449 0.1474 0.6385; 0.5977 0.1379 0.8859; 0.5917 0.3827 0.1492; 0.6619 0.3914 0.4075; 0.5855 0.3968 0.6553; 0.6736 0.3946 0.8992; 0.6517 0.6267 0.1238; 0.6035 0.6291 0.3678; 0.6382 0.6370 0.6217; 0.6165 0.6452 0.8743; 0.5883 0.8878 0.1593; 0.6616 0.8928 0.4110; 0.5941 0.8949 0.6559; 0.6777 0.9037 0.9194; 0.8842 0.1149 0.1463; 0.8561 0.1227 0.3917; 0.8924 0.1077 0.6360; 0.8515 0.3745 0.1202; 0.9010 0.3738 0.3819; 0.8991 0.6241 0.1457; 0.8495 0.6227 0.3944; 0.8845 0.6321 0.6388; 0.8662 0.5929 0.8922; 0.8373 0.8620 0.1621; 0.9103 0.8661 0.4123; 0.8418 0.8640 0.6751; 0.9254 0.8465 0.9198", "N": "0.1164 0.3690 0.8861; 0.1324 0.6061 0.6420; 0.8630 0.1427 0.8907; 0.8774 0.3726 0.6556"}}, "notes_on_the_results": {"doubts": ["In LDA, the reversed state of the route by the tetragonal structure distorted past our own limits for counting it as that phase, or changed its variant. It ended 0.23 Å rms from the pure polar phase, with 4 atoms over 0.7 Å from its sites, and 30% of the way to the tetragonal phase."]}, "run_times": ["tighter r²SCAN+rVV10 relaxations of the phases in our DFT code, 5 runs (94 atoms): 59 to 133 s each on 8 vCPUs (AMD EPYC, Intel Xeon).", "one route's r²SCAN+rVV10 relaxations and elastic bands in our DFT code, with starts and steps from PET-MAD, 4 runs (94 atoms): 591 to 1,012 s each on 8 vCPUs (AMD EPYC).", "a search for paths with PET-MAD, and its r²SCAN+rVV10 saddles in our DFT code, 2 runs (94 atoms): 1,421 to 1,594 s each on 16 vCPUs (AMD EPYC, Intel Xeon).", "r²SCAN+rVV10 single points in our DFT code, with a search for lower electronic states and Bader charges (94 atoms): 5,291 s on 8 vCPUs (Intel Xeon).", "the phases, bands and saddle relaxed again in r²SCAN, in our DFT code, with steps from PET-MAD (94 atoms): 5,209 s on 8 vCPUs (Intel Xeon).", "tighter r²SCAN relaxations of the phases in our DFT code (94 atoms): 316 s on 8 vCPUs (AMD EPYC).", "r²SCAN single points in our DFT code, with a search for lower electronic states (94 atoms): 1,872 s on 8 vCPUs (Intel Xeon).", "the phases, bands and saddle relaxed again in PBEsol, in our DFT code, with steps from PET-MAD (94 atoms): 1,890 s on 8 vCPUs (Intel Xeon).", "tighter PBEsol relaxations of the phases in our DFT code (94 atoms): 669 s on 8 vCPUs (Intel Xeon).", "PBEsol single points in our DFT code, with a search for lower electronic states (94 atoms): 631 s on 8 vCPUs (Intel Xeon).", "the phases, bands and saddle relaxed again in LDA, in our DFT code, with steps from PET-MAD (94 atoms): 1,381 s on 8 vCPUs (Intel Xeon).", "tighter LDA relaxations of the phases in our DFT code (94 atoms): 364 s on 8 vCPUs (Intel Xeon).", "LDA single points in our DFT code, with a search for lower electronic states (94 atoms): 476 s on 8 vCPUs (Intel Xeon).", "HSE06 single points in our DFT code, with a search for lower electronic states (94 atoms): 78 s on one H100.", "r²SCAN+rVV10 single points in our DFT code, with a search for lower electronic states and Berry phases (94 atoms): 1,455 s on 16 vCPUs (Intel Xeon).", "r²SCAN single points in our DFT code, with a search for lower electronic states and Berry phases (94 atoms): 3,782 s on 8 vCPUs (Intel Xeon).", "PBEsol single points in our DFT code, with a search for lower electronic states and Berry phases (94 atoms): 1,813 s on 8 vCPUs (Intel Xeon).", "LDA single points in our DFT code, with a search for lower electronic states and Berry phases (94 atoms): 1,041 s on 8 vCPUs (Intel Xeon)."]}